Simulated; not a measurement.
{"formula": "Li2NiH5", "space_group": "Cmcm", "property": "band gap", "method": {"name": "HSE06, without phonons or spin–orbit coupling", "program": "dft", "known_error": "We have no test on such magnets, and in our tests on 44 magnetic insulators of 3d metals HSE06 missed the measured gap by 0.7 eV on average."}, "notes": ["Whether the gap is direct is judged in the zone of the magnetic cell, which is twice as large as the crystal's primitive cell and folds its bands.", "HSE06 can open a false gap in a magnetic chalcogenide, pnictide or intermetallic compound of V, Cr, Fe, Co or Ni that is really a metal, or make a real gap far too wide: in one of our tests three times the measured one.", "The remaining notes are on the crystal's structure and ground state.", "r²SCAN can choose the wrong magnetic order, or give one to a crystal that really has none."], "values": {"band_gap_eV": 1.3, "gap_type": "indirect", "least_direct_gap_eV": 1.43, "sizes_of_the_largest_moments_within_atomic_spheres_μB": {"Ni": 0.35}}, "structure": {"cell": {"a": 3.458, "b": 8.949, "c": 8.233}, "sites": [["Li", "8f", 0, 0.1498, 0.0811], ["Ni", "4c", 0, 0.8235, 0.25], ["H", "4c", 0, 0.321, 0.25], ["H", "8f", 0, 0.0552, 0.626], ["H", "8f", 0, 0.2922, 0.6176]], "relaxed_in": "r²SCAN", "starting_structure": "a calculated one from the Alexandria database"}, "ground_state": {"method": "r²SCAN", "program": "dft", "energy_above_hull_meV_per_atom": 49, "band_gap_eV": 0.08, "magnetic_order": "antiferromagnetic"}, "run_times": {"this_property": ["HSE06 single point with band energies, 3 runs (32 atoms, 45 k-points, spin-polarised): from 61 s (bands at 7 k-points) to 63 s (bands at 14 k-points) on 16 vCPUs (Intel Xeon), summing to 3.1 min."]}}